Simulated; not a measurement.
{"formula": "V4Co5As5", "space_group": "I-4", "property": "effective masses", "method": {"name": "r²SCAN without spin–orbit coupling or phonons, as the bare bands' conductivity masses, averaged over each edge's carriers at 300 K", "program": "The DFT code and BoltzTraP2 26.3.1"}, "notes": ["A carrier's mass is the harmonic mean over directions.", "The distance to the next band is the least at one k-point, among the states within 0.1 eV of the edge.", "Coordinates of k are in the reciprocal axes of the conventional cell."], "caution": "Some of these results are doubtful; see the notes after them.", "values": {"electron_mass_mₑ": 1.2, "electron_masses_by_direction_mₑ": {"in the ab plane": 1.8, "along c": 0.74}, "electron_density_of_states_mass_mₑ": 2.0, "effective_density_of_conduction_states_at_300_K_per_cm3": 7.3e+19, "conduction_bottom_at": "zone-boundary point k = (0.5, 0.5, 0)", "distance_to_the_next_conduction_band_eV": 0.22, "hole_mass_mₑ": 4.6, "hole_masses_by_direction_mₑ": {"in the ab plane": 9.5, "along c": 2.2}, "hole_density_of_states_mass_mₑ": 9.2, "effective_density_of_valence_states_at_300_K_per_cm3": 7e+20, "valence_top_at": "near k = (0, 0, 0.58)", "distance_to_the_next_valence_band_eV": 0.0}, "structure": {"cell": {"a": 8.567, "c": 5.46}, "sites": [["V", "8g", 0.0986, 0.201, 0.2541], ["Co", "2a", 0, 0, 0], ["Co", "8g", 0.1066, 0.7109, 0.4824], ["As", "2c", 0, 0.5, 0.25], ["As", "8g", 0.0922, 0.2115, 0.7551]], "relaxed_in": "r²SCAN", "starting_structure": "a calculated one from the Open Quantum Materials Database"}, "ground_state": {"method": "r²SCAN", "program": "dft", "energy_above_hull_meV_per_atom": 0, "magnetic_order": "none"}, "notes_on_the_results": {"notes": ["HSE06 puts the valence top at zone-boundary point k = (0.5, 0, 0.5), so the holes' masses may differ from these.", "The gap of these bands, 0.90 eV, is well under HSE06's with spin–orbit coupling, 1.65, but HSE06 can overstate the gaps of such compounds, so either may be the nearer.", "The remaining notes are on the crystal's structure and ground state.", "At its size, the gap in r²SCAN is typically 20 to 40% too narrow, by our tests, and can be under half the real one."], "on_the_method": {"known_error": "We have no test on bands as narrow as its holes', whose masses depend strongly on the functional, and whose real carriers often hop as small polarons."}}, "run_times": {"this_property": ["r²SCAN single point with band energies (14 atoms, 108 k-points, bands at 42 k-points): 35 s on 4 vCPUs (AMD EPYC).", "r²SCAN single point with band energies, 4 runs (14 atoms, 108 k-points): from 30 s (bands at 276 k-points) to 62 s (bands at 320 k-points) on 16 vCPUs (AMD EPYC), summing to 2.6 min.", "BoltzTraP2, band interpolation and Boltzmann transport (14 atoms, 9 bands, 542 irreducible k-points): 7 s on 4 vCPUs (Intel Xeon).", "Together these used 45 vCPU-minutes."]}}